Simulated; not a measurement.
{"formula": "Sc4MgZnGa2", "space_group": "R-3m", "property": "Bader charges", "method": {"name": "r²SCAN, with Bader's analysis of the density", "program": "our DFT code", "known_error": "In our tests on over 100 crystals, our DFT code's and VASP's mean charges of an element differed by 0.01 e in the median, and by about 0.3 e at most, in perchlorates, where our DFT code's match a calculation with all the electrons."}, "notes": ["Sites are numbered by element in the order of the structure's list, and are given only where an element's atoms differ by 0.05 e or more.", "A Bader charge is not an oxidation state: in a salt it's usually smaller, and in an alloy it also counts how the atoms share the space.", "Our own script averages the atoms' charges, and gives any maximum of the density on a bond between two like atoms of a non-metal or metalloid to those atoms.", "Electrons between the atoms, as in an electride, count as an atom's unless the density has a maximum there."], "structure": {"cell": {"a": 4.776, "c": 23.456}, "sites": [["Sc", "6c", 0, 0, 0.1303], ["Sc", "6c", 0, 0, 0.3812], ["Mg", "3a", 0, 0, 0], ["Zn", "3b", 0, 0, 0.5], ["Ga", "6c", 0, 0, 0.2564]], "relaxed_in": "r²SCAN", "starting_structure": "a calculated one from the Alexandria database"}, "values": {"mean_charges_e": {"Sc": 1.32, "Mg": 1.18, "Zn": -1.46, "Ga": -2.5}, "charges_of_unlike_sites_e": {"Sc1": 1.36, "Sc2": 1.28}, "mean_basin_volumes_Å3": {"Sc": 13.1, "Mg": 8.8, "Zn": 24.8, "Ga": 34.2}}, "ground_state": {"method": "r²SCAN", "program": "our DFT code", "energy_above_hull_meV_per_atom": 27, "magnetic_order": "none"}, "run_times": {"this_property": ["Our DFT code, r²SCAN single point with Bader charges (8 atoms, 784 k-points): 23 s on 4 vCPUs (AMD EPYC)."]}}